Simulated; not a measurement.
{"formula": "BaAl2(P2O7)2", "space_group": "P-1", "property": "point defect", "of": {"defect": "O vacancy", "site": ["O", "2i", 0.0747, 0.6762, 0.2627]}, "method": {"name": "HSE06 supercell at one k-point, with the atoms held where r²SCAN left them after a search in PBEsol, and corrected for its size", "program": "VASP 6.6.1, with our DFT code for the band gap and the permittivities, and pydefect 0.10.1 for the correction", "known_error": "Seven anion vacancies' levels were 0.5 eV from measured ones on average."}, "notes": ["Only the nearest neighbours are listed, so longer bonds may be left out.", "The remaining notes are on the crystal's structure and ground state.", "The gap in r²SCAN is typically 20 to 30% too narrow, by our tests."], "caution": "Some of these results are doubtful; see the notes after them.", "structure": {"cell": {"a": 6.041, "b": 6.088, "c": 7.778, "alpha": 96.59, "beta": 102.3, "gamma": 104.67}, "sites": [["Ba", "1a", 0, 0, 0], ["Al", "2i", 0.3775, 0.6907, 0.2293], ["P", "2i", 0.1808, 0.4648, 0.8073], ["P", "2i", 0.4881, 0.2444, 0.3372], ["O", "2i", 0.0747, 0.6762, 0.2627], ["O", "2i", 0.2259, 0.6382, 0.9772], ["O", "2i", 0.2464, 0.6144, 0.6593], ["O", "2i", 0.3238, 0.3692, 0.2371], ["O", "2i", 0.3328, 0.3001, 0.8288], ["O", "2i", 0.4293, 0.0077, 0.2225], ["O", "2i", 0.4789, 0.2409, 0.5271]], "relaxed_in": "r²SCAN", "starting_structure": "a guess, made by putting other elements into another crystal's structure, and relaxing or resizing it with learned potentials"}, "values": {"host_band_gap_eV": 7.47, "stable_charges": [2, 0, -2], "further_charges_may_be_stable": true, "transition_levels": [{"charges": "+2/0", "above_valence_band_eV": 2.55, "below_conduction_band_eV": 4.92}, {"charges": "0/-2", "above_valence_band_eV": 6.78, "below_conduction_band_eV": 0.69}]}, "ground_state": {"method": "r²SCAN", "program": "our DFT code", "energy_above_hull_meV_per_atom": 0, "magnetic_order": "none"}, "notes_on_the_results": {"notes": ["Charges from +2 to −2 were calculated, in a supercell of 84 atoms whose images lie 9.6 Å apart. There, at one mean-value k-point, away from Γ, VASP relaxed twelve defect structures with PBEsol, and then, with r²SCAN, the best at each charge that the defect held. A relaxation stops, often at its first step in the second functional, once it is predicted to gain under 4 meV more in the first or 8 meV in the second, and that gain is counted. One that runs out of steps may have up to 50 meV left. The size correction (after Kumagai and Oba) uses a static permittivity of 5.5 to 7.7 by axis. Of three sites it is on the one that is lowest at a charge of +2, by 0.04 and 0.70 eV in PBEsol. Its other charges were started only there, and on another site its levels may differ. Of the seven sites that O has, only three were calculated.", "VASP then ran HSE06 on five of the defect's structures and on the perfect cell, with the atoms held. Those are the states that were stable in r²SCAN or might become so, and the hybrid hasn't tested any other charge. The valence-band top is the perfect cell's highest level, moved by r²SCAN's step from its k-point to the true top, and the gap of 7.5 eV is HSE06's by our DFT code.", "As the Fermi level rises through the gap, the defect's charge goes from +2 to 0, then −2. (+2/0) lies 2.55 eV above the valence-band top and 4.92 eV below the conduction-band bottom. It takes more than one electron at once (negative U), and there the charge +1 lies 0.14 eV higher. (0/−2) lies 6.78 eV above the valence-band top and 0.69 eV below the conduction-band bottom. It takes more than one electron at once, but there the charge −1 lies 0.09 eV higher, so near that a negative U isn't shown.", "Counting from the valence-band top, the study from r²SCAN's energies, in the same gap, has (+2/+1) at 2.47 eV; (+1/0) at 2.51 eV; (0/−1) at 6.80 eV; (−1/−2) at 6.81 eV.", "At a charge of +2, its nearest P (at first 1.51 Å away) moves about 0.75 Å outwards. At a charge of 0, its nearest P (at first 1.51 Å away) moves about 0.15 Å inwards. At a charge of −2, one Ba atom nearby moves 1.1 Å, and then has 5 O at 2.54 to 2.81 Å.", "In the study in r²SCAN, the last electron at a charge of −2 is bound hardly more deeply, if at all, than one that traps itself in the perfect crystal, which gains 0.94 eV with its self-interaction avoided. So it may belong or pass to the host, and that charge may not be stable. HSE06 often makes so wide a gap too narrow, by a few tenths of an eV or, in the widest, by over 2 eV, so levels may lie further from one edge or both than is given, and one just inside the true gap may be missed."]}, "run_times": {"this_property": ["Our DFT code, r²SCAN single point (21 atoms, 45 k-points): 14 s on 4 vCPUs (AMD EPYC).", "Our DFT code, HSE06 single point with band energies (21 atoms, 18 k-points, bands at 2 k-points): 75 s on 16 vCPUs (AMD EPYC).", "Our DFT code, r²SCAN single point with band energies (21 atoms, 80 k-points, bands at 4 k-points): 8 s on 16 vCPUs (AMD EPYC).", "Our DFT code, r²SCAN DFPT Γ-point phonons, permittivity and Born charges with their ground state (21 atoms, 45 k-points, further k-points of its own for the field's response): 46 s on 16 vCPUs (AMD EPYC).", "pydefect, finite-size charge corrections, 18 runs: 2 to 3 s each on 4 vCPUs (AMD EPYC), summing to 45 s.", "Its runs, timed or not, include those on the perfect crystal, and the semilocal search for the defect's structures."]}}